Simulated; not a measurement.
{"formula": "KNpF8", "space_group": "P4/nmm", "property": "relaxed structure and formation energy", "method": {"name": "r²SCAN", "program": "dft", "known_error": "On compounds of Pa to Cm in our tests, with or without rVV10, it missed over 50 measured formation enthalpies by 0.07 to 0.08 eV per atom and 147 volumes by 2.2% on average."}, "notes": ["A learned potential took the relaxation's first steps, and DFT finished it. No distortion of lower symmetry was looked for, except any that an order of spins or orbitals brings, so the crystal may be unstable against one.", "The values with spin–orbit coupling rest on a further run, with no atom moved. All the others leave it out. With Pa to Cm we haven't tested the coupling's effect on the formation energy against measurement, and it can differ much between functionals and between programs.", "The hull is built from a list of measured and predicted phases of these elements, in the same method. Most of those were relaxed by a learned potential and then loosely by DFT, which in a few left the potential's cell as it was.", "In our tests the cohesive energies of Th to Cm missed by up to 1 eV per atom.", "A label such as F1 counts that element's sites, in the structure's order.", "The formation energy is relative to bcc K, α-Np and F₂ molecules.", "Our list of phases has no other structure of this formula, so none was compared.", "Neptunium has no stable isotope, so this crystal is radioactive.", "Where empty 5f levels set the gap, that in r²SCAN can be far narrower than a hybrid functional's, and we haven't tested it against measurement.", "With spin–orbit coupling a gap in r²SCAN is usually too narrow, so it needn't be nearer the real one than the gap without."], "structure": {"origin_choice": 2, "cell": {"a": 7.464, "c": 5.251}, "sites": [["K", "2a", 0.75, 0.25, 0], ["Np", "2c", 0.25, 0.25, 0.4091], ["F", "8i", 0.25, 0.0187, 0.6233], ["F", "8j", 0.0885, 0.0885, 0.185]], "relaxed_in": "r²SCAN", "before_relaxation": {"source": "a guess, made by putting other elements into another crystal's structure, and relaxing or resizing it with learned potentials", "left_out_as_compressed": true, "compared_with": "the relaxed cell, which is over 3% larger"}}, "values": {"formation_energy_eV_per_atom": -2.933, "energy_above_hull_meV_per_atom": 5, "cohesive_energy_eV_per_atom": 4.16, "band_gap_eV": 2.11, "gap_is_direct": true, "least_direct_gap_eV": 2.11, "density_g_per_cm3": 4.86, "volume_Å3_per_atom": 14.62, "magnetic_order": "none", "formation_energy_with_spin_orbit_eV_per_atom": -2.971, "band_gap_with_spin_orbit_eV": 1.47, "least_direct_gap_with_spin_orbit_eV": 1.47, "dimensions_of_bonding": 3, "is_polar": false, "nearest_neighbours_Å": {"Np–F": 2.06, "K–F": 2.82}, "neighbours": {"K": "12 F (4 at 2.82 and 8 at 2.96 Å)", "Np": "8 F (4 at 2.06 and 4 at 2.07 Å) [NpF₈ square antiprism]", "F1": "1 Np at 2.06 Å and 1 K at 2.82 Å", "F2": "1 Np at 2.07 Å and 2 K at 2.96 Å"}, "lowest_mixture_of_other_formulas": [{"formula": "K2NpF8", "space_group": "Pnma", "share_of_atoms": 0.55, "formation_energy_eV_per_atom": -3.23, "structure_is_by_analogy": true}, {"formula": "NpF6", "space_group": "Pnma", "share_of_atoms": 0.35, "formation_energy_eV_per_atom": -3.303, "structure_is_from": "the Materials Project"}, {"formula": "F2", "space_group": "C2/c", "share_of_atoms": 0.1, "formation_energy_eV_per_atom": -0.048, "structure_is_from": "the Materials Project"}], "energy_above_that_mixture_meV_per_atom": 5}, "notes_on_the_results": {"notes": ["The relaxed crystal is itself among the listed phases, one built by analogy with a form of CsReF₈.", "No moments survive from a start with parallel spins.", "The band gap is direct, at Z."]}, "run_times": {"relaxation_and_ground_state": ["The learned potential PET-OMat, first guess at the structure, which DFT may not use (20 atoms): 12 s on 4 vCPUs (AMD EPYC).", "r²SCAN single point, 3 runs (20 atoms): from 25 s (24 k-points) to 86 s (45 k-points, spin-polarised) on 4 vCPUs (Intel Xeon), summing to 2.3 min.", "r²SCAN single point (20 atoms, 45 k-points, spin-polarised): 38 s on 16 vCPUs (Intel Xeon).", "r²SCAN relaxation (20 atoms, 45 k-points, 8 steps): 2.8 min on 4 vCPUs (Intel Xeon).", "r²SCAN single point with band energies (20 atoms, 45 k-points, bands at 44 k-points): 17 s on 16 vCPUs (Intel Xeon).", "r²SCAN single point with band energies, 2 runs (20 atoms, 45 k-points): 36 s (bands at 6 k-points) and 46 s (bands at 23 k-points) on 4 vCPUs (Intel Xeon).", "r²SCAN+SOC single point with band energies, 2 runs (20 atoms, 24 k-points): 35 s (bands at 10 k-points) and 8.8 min (with a search for the band edges over many further k-points) on 16 vCPUs.", "Together these used 3.2 vCPU-hours."]}}